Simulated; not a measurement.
{"formula": "MgFeCr4O8", "space_group": "Cm", "property": "magnetic ordering temperature, exchange couplings and magnons", "method": {"name": "r²SCAN linear response, with a classical Monte Carlo", "program": "The DFT code and UppASD 6.0.2"}, "notes": ["These values belong to the calculated collinear order, which may well not be the real one, and another order would have others.", "The spins are turned slightly, with all the electrons free to relax, and the energy is mapped on E = −Σ J e·e over pairs of unit vectors, so a positive J favours parallel spins.", "The response leaves out the U with which the crystal was relaxed.", "The model leaves out anisotropy, which can hold a collinear order against a small gain.", "The Curie–Weiss temperature is much rougher than an ordering temperature, and can have the wrong sign where couplings compete.", "A coupling's neighbours are the number of such pairs that an atom of its first site has, on average.", "An element's sites are numbered as they come in the structure.", "The remaining notes are on the crystal's structure and ground state.", "In our tests on oxides, the gap in r²SCAN with a U missed measured ones by 0.5 eV on average, and was about as often too wide as too narrow.", "r²SCAN+U can choose the wrong magnetic order, or give one to a crystal that really has none.", "With a U, an order of the d orbitals can distort a crystal far more than it really does."], "caution": "Some of these results are doubtful; see the notes after them.", "values": {"curie_temperature_K": null, "mean_field_temperature_K": null, "curie_weiss_temperature_K": -285, "model_keeps_the_order": false, "magnon_bandwidth_meV": null, "mean_spins_with_what_they_induce_μB": {"Fe": 3.9, "Cr1": 2.92, "Cr3": 2.94, "Cr2": 2.94}, "chief_couplings": [{"pair": "Cr1–Cr2", "distance_Å": 2.94, "neighbours": 2, "spins": "opposed", "J_meV": -10.8}, {"pair": "Cr1–Cr3", "distance_Å": 2.95, "neighbours": 2, "spins": "opposed", "J_meV": -10.6}, {"pair": "Cr1–Cr3", "distance_Å": 2.97, "neighbours": 2, "spins": "opposed", "J_meV": -5.0}, {"pair": "Cr3–Cr3", "distance_Å": 2.96, "neighbours": 2, "spins": "parallel", "J_meV": -6.9}, {"pair": "Cr3–Cr2", "distance_Å": 2.98, "neighbours": 1, "spins": "parallel", "J_meV": -6.4}, {"pair": "Cr3–Cr2", "distance_Å": 2.98, "neighbours": 1, "spins": "parallel", "J_meV": -2.8}, {"pair": "Fe–Cr3", "distance_Å": 3.45, "neighbours": 4, "spins": "opposed", "J_meV": -10.2}, {"pair": "Fe–Cr2", "distance_Å": 3.46, "neighbours": 2, "spins": "opposed", "J_meV": -10.1}, {"pair": "Fe–Cr1", "distance_Å": 3.47, "neighbours": 2, "spins": "parallel", "J_meV": -10.0}]}, "structure": {"cell": {"a": 10.237, "b": 5.92, "c": 5.873, "beta": 124.46}, "sites": [["Mg", "2a", 0, 0, 0], ["Fe", "2a", 0.2491, 0, 0.7506], ["Cr", "2a", 0.6253, 0, 0.3752], ["Cr", "2a", 0.6247, 0, 0.8755], ["Cr", "4b", 0.3741, 0.2502, 0.3749], ["O", "2a", 0.3888, 0, 0.1626], ["O", "2a", 0.3892, 0, 0.616], ["O", "2a", 0.8613, 0, 0.1341], ["O", "2a", 0.8624, 0, 0.5922], ["O", "4b", 0.1098, 0.2729, 0.611], ["O", "4b", 0.137, 0.2706, 0.1373]], "relaxed_in": "r²SCAN+U (U = 2.5 eV on Fe and 1 eV on Cr)", "starting_structure": "a calculated one from the Materials Project"}, "ground_state": {"method": "r²SCAN+U", "program": "dft", "energy_above_hull_meV_per_atom": 2, "magnetic_order": "ferrimagnetic", "kind_of_order_is_decided_in_this_method": false}, "notes_on_the_results": {"notes": ["In this calculation it is an insulator.", "All of one atom's couplings add up to: Fe +49.5, Cr1 +24.1, Cr3 +15.4, Cr2 +26.0 meV. In such a sum each counts as positive where it favours this order. The model fades them out between 7 and 14 Å, and each sum is of the faded ones, though the chief couplings are given whole. In the model, parallel spins lie 49 meV per spin above this order, with the structure held.", "Cooled in UppASD, the model ends in a spiral or canted state, 1.5 meV per spin below this order. That gain is 10.6% of the cooled state's energy. In that state the Cr1–Cr3 pairs at 2.95 Å that are opposed in this order have a mean cosine of −0.19, and the Fe–Cr1 pairs at 3.47 Å that are parallel in this order have a mean cosine of −0.22.", "In a classical Monte Carlo (UppASD) the cooled state orders at 32 K, against 126 K in mean field. Since that state isn't the collinear order that was calculated, neither of its temperatures is given as a value. Couplings from small turns may not hold so far from the calculated order, so they suggest only that turning some spins would lower it. In a ferrimagnet the Curie–Weiss temperature describes only the susceptibility far above the transition, and says little about the transition itself.", "The response is on a k-mesh of 192 points, with a smearing of 0.05 eV.", "With the same couplings, quantum spins that all had one S would have mean-field and Curie–Weiss temperatures (S + 1)/S times as large as these classical ones. But the model's moments differ in size, and if the real spins do too, no such factor holds.", "For Cr, Mn, Fe and Ni, r²SCAN's couplings are usually too strong (judging by Alaei et al., arXiv:2504.15764). Classical spins order too low, which partly hides that in the temperature.", "The remaining notes are on the crystal's structure and ground state.", "The crystal's structure is within 0.1 Å of space group F-43m.", "The crystal's relaxation began in space group F-43m with 14 atoms in the primitive cell, and didn't keep that symmetry.", "The magnetic order is undecided, since the lowest states are too close to rank with confidence.", "The gap depends on the order: in r²SCAN+U and on the same k-points, another state, with opposed spins and no net moment, has a gap that is 0.25 eV wider.", "The magnetic order is in doubt, since the runs that ranked the orders may have filled the orbitals differently."]}, "run_times": {"this_property": ["r²SCAN single point (14 atoms, 5×5×5 k-mesh, spin-polarised, light settings): 39 s on 4 vCPUs (AMD EPYC).", "r²SCAN single point with exchange couplings (14 atoms, 192 k-points, spin-polarised): 15 min on 16 vCPUs (Intel Xeon).", "UppASD, classical Heisenberg Monte Carlo temperature scan with the model's ground state (5 spins and 983 couplings per cell, supercells of some thousands of spins): 3.1 min on 2 vCPUs (AMD EPYC).", "Together these used 4.1 vCPU-hours."]}}